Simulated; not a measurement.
{"formula": "SrMg2Cu4", "space_group": "I4/mcm", "property": "optical response and colour of a metal", "method": {"name": "r²SCAN", "program": "dft", "known_error": "In our tests on 21 metals, its reflectance near 633 nm missed the measured one by 4 percentage points in the median, but by 19 to 28 in copper, TiN and AuAl₂, and in an earlier test by 38 in VN."}, "notes": ["The spectrum is that of independent particles, without local fields or spin–orbit coupling. The free electrons' damping isn't calculated, but taken as 0.1 eV. The transitions between bands are smeared by 0.1 eV, and their lifetimes, which would smooth peaks and dips, are left out.", "A reflectance is a flat surface's at normal incidence, and the colour is that of its mirror reflection in daylight. They and ε are means over polarisations. The film is free-standing and has that mean ε, and the sunlight is AM1.5G. The sphere is far smaller than the wavelength, and a value for a range is a mean over photon energy.", "r²SCAN puts the filled d bands of Cu too high, so any transitions from them begin too low, in a true metal by some tenths of an eV.", "The lowest plasmon is taken as the first energy at which ε₁ rises through zero with an ε₂ under 2, or under 5 if that zero is sharp. The strongest peak of energy loss can lie far higher. Over 8 eV ε₁ often grazes zero, so the plasmon can be many eV wide, and another zero could have counted. Its energy hasn't been tested against measurement."], "structure": {"cell": {"a": 8.028, "c": 8.01}, "sites": [["Sr", "4a", 0, 0, 0.25], ["Mg", "8h", 0.1727, 0.6727, 0], ["Cu", "16l", 0.1208, 0.6208, 0.345]], "relaxed_in": "r²SCAN", "starting_structure": "a calculated one from the Alexandria database"}, "values": {"unscreened_plasma_energy_of_free_electrons_eV": 5.18, "least_unscreened_plasma_energy_over_polarisations_eV": 4.76, "polarisation_of_plasmon_and_onset": "along c", "lowest_plasmon_eV": 10.44, "interband_onset_eV": null, "reflectance_percent": {"450 nm": 58, "550 nm": 61, "633 nm": 71, "650 nm": 73}, "permittivity_at_633_nm": {"ε1": -10, "ε2": 8.6}, "interband_ε2": {"0.5 eV": 84, "0.75 eV": 42, "1 eV": 29, "1.25 eV": 19, "1.5 eV": 14, "2 eV": 8.3, "3 eV": 7.4, "5 eV": 3.4}, "plasmonic_quality_−ε1/ε2_at_633_nm": 1.2, "colour_CIELAB": {"L*": 83, "a*": 4, "b*": 4, "C*": 6}, "sunlight_absorbed_by_an_opaque_piece_percent": 27, "daylight_through_a_10_nm_film_percent": 39, "width_of_hyperbolic_range_eV": 0.0, "absorption_of_a_small_sphere_in_water_um2_per_um3": {"400 to 700 nm": 26, "700 to 1350 nm": 3.7}, "mean_interband_ε2_from_800_to_2500_nm": 33}, "ground_state": {"method": "r²SCAN", "program": "dft", "energy_above_hull_meV_per_atom": 61, "magnetic_order": "none"}, "notes_on_the_results": {"notes": ["The free electrons' plasma energy is 5.18 eV (4.8 across c and 5.9 along c). The plasmon is given for light polarised along c, where the crystal conducts best. With the transitions between bands, the lowest plasmon lies at 10.44 eV, where that polarisation's ε₁ rises through zero and ε₂, with the free electrons' part, is 0.83.", "For light polarised along c, the ε₂ of the transitions between bands is already over 1 at 0.3 eV, the lowest energy that is looked at, so no onset is given. A clear window, in which it stays under 1 just above the plasmon, is looked for only where the plasmon lies under 5 eV.", "At 633 nm, by axis, ε is −9.8 + 10i across c and −11 + 5.7i along c. Depending on the polarisation, it reflects 68% across c and 78% along c, a contrast of 11 points by the unrounded values.", "The absorption of a small sphere of it in water has no strong, clear peak between 0.5 and 5 eV, but rises to 136 μm² per μm³ by 5 eV. The sphere's plasmon needs ε₁ near −3.5 and a small ε₂."]}, "run_times": {"this_property": ["r²SCAN single point with independent-particle optics (14 atoms, 256 k-points, 194 bands, k·p interpolation between the k-points): 4.5 min on 4 vCPUs (Intel Xeon)."]}}